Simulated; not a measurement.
{"material": "amorphous La₅₀Nb₁₉Hf₁₇Bi₁₄ oxide", "nominal_atomic_percent": {"Bi": 5.05, "Hf": 6.13, "La": 18.02, "Nb": 6.85, "O": 63.96}, "how_its_cells_were_made": "The learned potential PET-MAD-S 1.6 cooled 6 melts of about 100 atoms (starting temperature 3200 to 4000 K) at 70 to 250 K/ps, with its pressure corrected to DFT's, to 45% of their starting temperature, and then to 300 K in a few ps. VASP, in r²SCAN+rVV10 without spin, then relaxed each glass's atoms and volume at 0 K. Springs kept the hot anions from pairing. So fast a quench leaves more disorder than a real glass has, and the composition may really crystallise or unmix.", "cell": "Number 1 of 6. One cell's values scatter about the glass's.", "atoms_in_the_cell": {"Bi": 5, "Hf": 6, "La": 18, "Nb": 7, "O": 64}, "structure": {"method": "A learned potential's quench, last relaxed in r²SCAN+rVV10 by our DFT code.", "cubic_cell_side_angstrom": 11.655, "positions_angstrom": {"Bi": [[5.77, 10.57, 1.08], [1.91, 8.04, 8.65], [7.65, 8.48, 7.89], [3.3, 7.34, 2.51], [5.68, 7.4, 11.07]], "Hf": [[7.79, 11.48, 9.21], [11.47, 4.26, 1.03], [3.79, 4.22, 4.09], [5.58, 4.65, 1.32], [10.95, 7.64, 6.64], [10.24, 1.36, 3.38]], "La": [[8.25, 10.97, 5.42], [11.46, 7.74, 0.0], [4.38, 10.17, 4.6], [8.32, 2.29, 11.63], [0.49, 10.16, 3.88], [5.02, 1.57, 6.71], [8.74, 5.83, 1.69], [6.46, 1.82, 3.31], [2.03, 1.19, 9.27], [0.21, 5.09, 4.23], [10.25, 2.39, 7.13], [2.37, 9.93, 11.62], [2.52, 4.82, 10.66], [10.94, 11.36, 0.51], [2.57, 1.58, 1.66], [10.82, 10.44, 8.39], [10.0, 5.51, 9.57], [4.75, 5.99, 7.31]], "Nb": [[6.71, 3.92, 9.24], [1.5, 4.54, 7.32], [5.13, 1.36, 10.74], [8.66, 5.83, 5.57], [6.11, 7.31, 4.39], [4.68, 10.28, 8.6], [1.61, 1.57, 5.19]], "O": [[2.28, 3.48, 8.71], [2.54, 8.89, 3.65], [4.41, 0.81, 8.97], [10.91, 3.34, 2.82], [6.66, 6.44, 1.02], [9.93, 10.94, 3.75], [4.11, 11.65, 0.13], [8.89, 0.37, 7.57], [6.8, 1.69, 9.55], [4.46, 8.87, 0.48], [0.31, 5.42, 11.0], [11.65, 0.94, 8.26], [2.57, 5.99, 8.44], [9.31, 9.08, 6.75], [0.39, 0.64, 2.51], [5.98, 10.84, 10.16], [3.16, 4.57, 6.09], [4.82, 11.51, 2.69], [6.33, 1.15, 0.64], [0.73, 6.16, 6.43], [0.69, 3.38, 5.96], [6.83, 8.86, 5.1], [10.23, 6.81, 4.88], [5.54, 3.66, 7.85], [7.84, 6.45, 3.82], [4.54, 7.3, 5.43], [11.26, 5.98, 1.98], [5.22, 3.02, 4.86], [8.64, 9.61, 9.37], [2.36, 5.66, 3.55], [9.22, 6.45, 7.31], [6.09, 0.28, 5.1], [1.38, 0.52, 11.5], [0.41, 9.47, 1.53], [6.64, 10.43, 7.69], [11.43, 4.25, 8.21], [4.39, 5.81, 11.63], [9.36, 6.94, 11.39], [0.25, 9.3, 6.3], [3.67, 2.45, 10.97], [6.79, 6.03, 6.05], [2.89, 10.34, 9.36], [8.54, 3.66, 8.93], [7.3, 3.82, 1.87], [9.29, 1.13, 1.65], [4.4, 3.28, 2.23], [6.51, 5.76, 9.25], [6.08, 3.6, 11.05], [11.44, 1.05, 5.25], [9.74, 4.1, 0.07], [2.09, 7.66, 10.69], [2.38, 0.03, 4.42], [9.36, 4.18, 5.46], [1.6, 3.49, 0.79], [5.07, 5.64, 3.18], [2.62, 1.53, 6.72], [4.72, 8.39, 8.58], [9.23, 0.39, 10.48], [2.27, 2.81, 3.88], [8.58, 1.56, 4.51], [4.14, 10.77, 6.91], [5.25, 8.36, 3.04], [0.08, 9.86, 10.43], [11.37, 7.58, 8.68]]}}, "density": {"method": "The volume that VASP's r²SCAN+rVV10 gave after the learned potential's quench.", "known_error": "It was 4% from the measured density (root mean square) in 45 oxide glasses and dense films.", "g_per_cm3": 6.6}, "thermal_conductivity": {"method": "Calculated by the harmonic theory of Allen and Feldman, in r²SCAN+rVV10 without spin, by our plane-wave PAW DFT code. That relaxed the cell's atoms again at its volume, to 0.003 eV/Å, and found its force constants by perturbation theory, at 500 eV and Γ. They were interpolated to 4×4×4 wavevectors, with the long-ranged forces of the Born charges. A mode's diffusivity sums its couplings to the others by the heat flux, and we gave that sum's delta function a Gaussian's standard deviation of 0.91 meV, which is four spacings of the lower half of the modes. The modes have Bose–Einstein statistics, and the structure is frozen at every temperature. Anharmonicity, the long free paths of sound waves, any electrons' heat and a film's interfaces are left out.", "known_error": "It usually reads low, and it failed its check on films. For about 55 bulk oxide glasses at room temperature, it gave a median 0.8 of the measured value, and 0.65 to 1.1 for eight in ten. About a quarter of those were measured as diffusivities, which we multiplied by our own heat capacities. For 19 oxide and nitride films the median was 0.8 too, but that range was 0.5 to 1.6, and it predicted the changes between one laboratory's films no better than assuming none. In–Zn and In–Ga–Zn oxides read 0.45 to 0.75, and no oxide of Hf or Zr could be checked. Other temperatures are nearly unchecked, and the cold values can be much lower still, as Si₃N₄'s was at 100 K.", "at_300_k_w_per_m_k": 0.639, "along_x_y_and_z_at_300_k_w_per_m_k": [0.658, 0.629, 0.63], "by_temperature_w_per_m_k": {"100 K": 0.34, "150 K": 0.457, "200 K": 0.54, "250 K": 0.599, "300 K": 0.639, "400 K": 0.688, "500 K": 0.715, "600 K": 0.731}}, "dielectric_response": {"method": "Perturbation theory in r²SCAN+rVV10 by our DFT code, on a shifted 2×2×2 mesh, with the ions' part from the harmonic modes at Γ. One soft mode can dominate that part in a cell.", "known_error": "These weren't themselves checked against measurements. In 356 oxide cells both constants were a median 2% above those of a method in VASP, whose static constant erred by about 25% against measured oxides. That one was 1.6 to 1.8 times too high for five of nine films with much La or Zr, and only 0.4 to 0.6 of the four highest measured constants, those of Nb₂O₅, SrTa₂O₆, LaLuO₃ and a bismuth borate.", "electronic_dielectric_constant": 4.33, "static_dielectric_constant": 20.3, "mean_born_charges_e": {"Bi": 3.68, "Hf": 4.81, "La": 4.24, "Nb": 5.48, "O": -2.53}}, "notes_on_the_results": {"remarks": ["1 of the 6 melts showed Bragg peaks at first, and ended amorphous only when cooled again, faster."]}, "run_times": ["r²SCAN+rVV10 relaxation, perturbation theory with a field and Allen–Feldman sums in our DFT code (100 atoms): 759 s on 16 vCPUs (AMD EPYC)."]}